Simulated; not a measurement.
{"formula": "MnCrI4", "space_group": "C2/m", "property": "refractive index and optical absorption", "method": {"name": "r²SCAN+U+rVV10 by independent particles, moved to HSE06's gap, without excitons, local fields, phonons or spin–orbit coupling", "program": "dft", "known_error": "We have no test on magnets, and in our tests on 54 other crystals with direct gaps over 1.2 eV, it missed the refractive index measured below the gap by 3% on average."}, "notes": ["Spin–orbit coupling, which is left out, may change the gap and this spectrum.", "HSE06 can hold up moments and open a false gap in a compound that is really a metal, as many with one d electron or a mixed valence are.", "The onsets share the error of HSE06's gap. In our tests on 44 magnetic insulators of 3d metals, HSE06 missed the measured gap, mostly an edge of absorption, by 0.7 eV on average, and was usually too wide.", "Coordinates of k are in the reciprocal axes of the conventional cell.", "The remaining notes are on the crystal's structure and ground state.", "In our tests on five chlorides and bromides, the gap in r²SCAN with a U was up to 1.5 eV too narrow.", "r²SCAN+U+rVV10 can choose the wrong magnetic order, or give one to a crystal that really has none."], "caution": "Some of these results are doubtful; see the notes after them.", "structure": {"cell": {"a": 15.481, "b": 4.199, "c": 7.016, "beta": 118.48}, "sites": [["Mn", "2a", 0, 0, 0], ["Cr", "2d", 0, 0.5, 0.5], ["I", "4i", 0.123, 0, 0.4563], ["I", "4i", 0.3803, 0, 0.0557]], "relaxed_in": "r²SCAN+U+rVV10 (U = 1.7 eV on Mn and 1 eV on Cr)", "starting_structure": "a calculated one from the Alexandria database"}, "values": {"refractive_index_at_long_wavelengths": 2.2, "electronic_permittivity": 4.82, "refractive_index_at_589_nm": 2.3, "refractive_index_at_589_nm_by_polarisation": {"at 16° from a": 2.13, "along b": 2.29, "at 13° from c": 2.48}, "birefringence_at_long_wavelengths": 0.106, "birefringence_at_589_nm": 0.355, "abbe_number": null, "onset_of_direct_absorption_at_1_per_μm_eV": 1.83, "onset_above_band_gap_eV": 0.27, "onset_of_direct_absorption_at_10_per_μm_eV": 3.33, "direct_absorption_at_589_nm_per_μm": 5.3, "efficiency_of_an_ideal_solar_cell_0.5_μm_thick_by_direct_absorption_percent": 18.1}, "ground_state": {"method": "r²SCAN+U+rVV10", "program": "dft", "energy_above_hull_meV_per_atom": 16, "magnetic_order": "ferrimagnetic", "kind_of_order_is_decided_in_this_method": false}, "notes_on_the_results": {"notes": ["Every transition is moved up by 1.23 eV, which makes the least direct gap 1.74 eV, as in HSE06. The band gap in HSE06 is 1.56 eV, and without phonons nothing is absorbed between the two.", "The transition across r²SCAN+U+rVV10's least direct gap, at the zone-boundary point k = (0, 0, 0.5), is forbidden or nearly so: its Kane energy 2|p|²/m is under 0.01 eV. The first transition at that point whose mean Kane energy is 1 eV or more lies 1.72 eV higher.", "Some polarisation reaches 1 per μm at 1.79 eV, and at 1.94 eV all of them do, a spread of 0.16 eV. The first polarisation lies along b and the last nearly perpendicular to the ab plane, 90° apart.", "Up to 9 eV, the mean ε₂, smoothed by 0.1 eV, has peaks of 1.2 at 2.2 eV, 1.4 at 3.7 eV and 7.2 at 7.3 eV.", "Light of 589 nm lies above the direct gap, so the index there is the real part of a complex one, which we haven't tested and which can change fast with the wavelength. The mean index doesn't rise from 656 nm to 486, where it is 2.47 and 2.07, so it has no Abbe number.", "Sunlight (AM1.5G) offers 26.8 mA/cm² above the band gap of 1.56 eV, of which a film 500 nm thick on a mirror, with no reflection at its front, absorbs 15.7 by direct transitions. With only the radiative loss of a perfect absorber with that gap, a film's efficiency would be 18.1%. That is as uncertain as the absorption near the edge.", "The shift exceeds the gap that it corrects, so the strength of the absorption near the edge is uncertain. Where that absorption is strong, the index is uncertain too, even at long wavelengths. In a magnet one shift for all transitions is crude, and those within an ion's own shell, which colour many such crystals, are missing. Local fields would lower the index and the absorption most for light polarised perpendicular to its layers. In our tests on four layered semiconductors, that index less the one within the layers was 0.2 to 0.6 too high, so a large birefringence may be half the real one, and a small one many times too small or of the wrong sign. If p, d or f levels of I form a band edge, spin–orbit coupling mixes them, which can brighten a weak or forbidden transition, though not one that parity forbids, and can shrink the spread between polarisations.", "The remaining notes are on the crystal's structure and ground state.", "The magnetic order is undecided, since the lowest states are too close to rank with confidence.", "The gap depends on the order: in r²SCAN+U+rVV10 and on the same k-points, another state, with opposed spins and no net moment, has a gap that is 0.14 eV wider."]}, "run_times": {"this_property": ["HSE06 single point with band energies (6 atoms, 45 k-points, bands at 8 k-points, spin-polarised): 16 s on 16 vCPUs (AMD EPYC).", "r²SCAN+U+rVV10 single point with independent-particle optics (6 atoms, 192 k-points, 96-point k-mesh for the optics, 94 bands, k·p interpolation between the k-points, spin-polarised): 32 s on 16 vCPUs (Intel Xeon).", "r²SCAN+U+rVV10 single point with independent-particle optics (6 atoms, 192 k-points, 1 k-point for the optics, 21 empty bands, spin-polarised): 36 s on 16 vCPUs (Intel Xeon).", "Together these used 22 vCPU-minutes."]}}